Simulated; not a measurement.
{"formula": "Ba2Sr5Bi3O2", "space_group": "I4/mmm", "property": "plasma frequency and Fermi velocity", "method": {"name": "r²SCAN+rVV10", "program": "The DFT code and BoltzTraP2 26.3.1", "known_error": "In our tests on 28 metals, its plasma frequencies missed the measured ones by 13% in the median and were mostly too high, most of all in the magnets Fe and FeSn, at 1.7 and 2.6 times the measured."}, "notes": ["BoltzTraP2 interpolated the bands from 456 irreducible k-points. The sums over the Fermi surface are at 300 K, without spin–orbit coupling. The plasma frequency is Drude's, unscreened. All electrons are taken to have one mean free path λ, which isn't calculated. Correlations that make electrons heavier are left out.", "These are the figures of the magnetic order that is given, and can change much with that order."], "caution": "The crystal's structure or ground state is in some doubt; see the notes after the results.", "values": {"plasma_frequency_eV": 1.58, "rms_fermi_velocity_1e5_m_per_s": 2.88, "resistivity_times_mean_free_path_1e-16_ohm_m2": 65.4, "lowest_plasma_frequency_eV": 0.66, "highest_plasma_frequency_eV": 1.88, "resistivity_times_mean_free_path_along_best_axis_1e-16_ohm_m2": 46.8, "resistivity_times_mean_free_path_along_worst_axis_1e-16_ohm_m2": 319, "spin_polarisation_of_current_percent": 39}, "structure": {"cell": {"a": 5.07, "c": 29.124}, "sites": [["Ba", "4e", 0, 0, 0.2035], ["Sr", "2a", 0, 0, 0], ["Sr", "8g", 0, 0.5, 0.0933], ["Bi", "2b", 0, 0, 0.5], ["Bi", "4e", 0, 0, 0.3273], ["O", "4e", 0, 0, 0.0846]], "relaxed_in": "r²SCAN+rVV10", "starting_structure": "a calculated one from the Alexandria database"}, "ground_state": {"method": "r²SCAN+rVV10", "program": "dft", "energy_above_hull_meV_per_atom": 32, "magnetic_order": "ferromagnetic", "kind_of_order_is_decided_in_this_method": false}, "notes_on_the_results": {"notes": ["The plasma frequency is 1.88 eV in the ab plane and 0.66 along c, with a root mean square of 1.58.", "The resistivity times λ is 46.8 × 10⁻¹⁶ Ω m² in the ab plane and 319 along c, with a harmonic mean of 65.4.", "The mean plasma frequency is 1.32 eV for the majority spin and 0.87 eV for the minority spin, which add in squares. In these sums the two spins have 0.31 and 0.05 states per eV and atom, with root-mean-square velocities of 2.60 and 4.19 × 10⁵ m/s. With one relaxation time, the current's spin polarisation is 39%, in favour of the majority spin.", "The remaining notes are on the crystal's structure and ground state.", "The magnetic order is undecided, since no order with opposed spins was tried. DFT often gives a metal weak moments that the real one lacks, so this one's may not be real."]}, "run_times": {"this_property": ["r²SCAN+rVV10 single point with band energies, 7 runs (12 atoms, 256 k-points, spin-polarised): from 17 s (bands at 30 k-points) to 88 s (bands at 320 k-points) on 16 vCPUs (AMD EPYC), summing to 6.2 min.", "BoltzTraP2, band interpolation and Boltzmann transport, 4 runs (12 atoms, 10 bands): from 3 s (30 irreducible k-points) to 4 s (456 irreducible k-points) on 4 vCPUs (AMD EPYC), summing to 14 s.", "Together these used 99 vCPU-minutes."]}}